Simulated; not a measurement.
{"formula": "CaMg2Bi2", "space_group": "P-3m1", "property": "formation and cohesive energy", "units": {"formation energy": "eV per atom", "cohesive energy": "eV per atom"}, "notes": ["The measured volume is a single paper's, mostly at room temperature, and other papers' can differ from it by 1 or 2%.", "These energies are for 0 K, without zero-point motion, and without spin–orbit coupling unless their method names it.", "The starting structure is a measured one from the Crystallography Open Database, with 5 atoms in the primitive cell.", "A method without structure_from relaxed the crystal itself. Its time sums all of its runs on this crystal, with any search of magnetic orders. A method with structure_from starts from that ground state, whose runs its time leaves out, and so does one with relaxed_again_from, which then relaxes the crystal by its own method. Runs on elements and free atoms, which many crystals share, are mostly left out too. Machines differ, so like runs' times can differ severalfold. K-points are counted before symmetry."], "calculated": {"the local density approximation": [{"method": "LDA", "program": "our DFT code", "notes": ["Its PAW files were made for PBE, and in tests two programs' LDA formation energies typically differed by 0.01 eV per atom, and by 0.02 in oxides."], "values": {"formation energy": -0.62}, "vCPU_hours": 0.04, "longest_run": "Our DFT code, LDA single point with band energies (5 atoms, 240 k-points, bands at 117 k-points): 9 s on 4 vCPUs (Intel Xeon)"}], "GGAs": [{"method": "AM05", "program": "VASP 6.6.1", "values": {"formation energy": -0.527}}, {"method": "BLYP", "program": "our DFT code", "values": {"formation energy": -0.662}, "vCPU_hours": 0.036, "longest_run": "Our DFT code, BLYP single point with band energies (5 atoms, 196 k-points, bands at 125 k-points): 11 s on 4 vCPUs (Intel Xeon)"}, {"method": "PBE", "program": "VASP 6.6.1", "values": {"formation energy": -0.551}}, {"method": "PBE", "program": "our DFT code", "values": {"formation energy": -0.556}, "vCPU_hours": 0.047, "longest_run": "Our DFT code, PBE single point with band energies (5 atoms, 196 k-points, bands at 125 k-points): 9 s on 4 vCPUs (Intel Xeon)"}, {"method": "PBEsol", "program": "our DFT code", "values": {"formation energy": -0.575}, "vCPU_hours": 0.047, "longest_run": "Our DFT code, PBEsol single point with band energies (5 atoms, 196 k-points, bands at 125 k-points): 10 s on 4 vCPUs (Intel Xeon)"}, {"method": "PBEsol", "program": "VASP 6.6.1", "values": {"formation energy": -0.569}}, {"method": "revPBE", "program": "our DFT code", "values": {"formation energy": -0.545}, "vCPU_hours": 0.052, "longest_run": "Our DFT code, revPBE single point with band energies (5 atoms, 196 k-points, bands at 125 k-points): 13 s on 4 vCPUs (Intel Xeon)"}, {"method": "RPBE", "program": "our DFT code", "values": {"formation energy": -0.538}, "vCPU_hours": 0.054, "longest_run": "Our DFT code, RPBE single point with band energies (5 atoms, 196 k-points, bands at 125 k-points): 11 s on 4 vCPUs (Intel Xeon)"}], "GGAs with dispersion forces": [{"method": "BEEF-vdW", "program": "VASP 6.6.1", "values": {"formation energy": -0.516}}, {"method": "optB86b-vdW", "program": "VASP 6.6.1", "values": {"formation energy": -0.595}}, {"method": "optB88-vdW", "program": "VASP 6.6.1", "values": {"formation energy": -0.638}}, {"method": "PBE+D3", "program": "our DFT code", "values": {"formation energy": -0.56}, "vCPU_hours": 0.04, "longest_run": "Our DFT code, PBE+D3 single point with band energies (5 atoms, 196 k-points, bands at 117 k-points): 8 s on 4 vCPUs (Intel Xeon)"}, {"method": "rev-vdW-DF2", "program": "VASP 6.6.1", "values": {"formation energy": -0.596}}, {"method": "revPBE+D3", "program": "our DFT code", "values": {"formation energy": -0.552}, "vCPU_hours": 0.056, "longest_run": "Our DFT code, revPBE+D3 single point with band energies (5 atoms, 196 k-points, bands at 117 k-points): 19 s on 4 vCPUs (Intel Xeon)"}, {"method": "rVV10", "program": "VASP 6.6.1", "values": {"formation energy": -0.538}}, {"method": "vdW-DF-cx", "program": "VASP 6.6.1", "values": {"formation energy": -0.591}}, {"method": "vdW-DF2", "program": "VASP 6.6.1", "values": {"formation energy": -0.606}}, {"method": "vdW-DF3-opt2", "program": "VASP 6.6.1", "values": {"formation energy": -0.596}}], "meta-GGAs": [{"method": "LAK", "program": "VASP 6.6.1", "values": {"formation energy": -0.509}}, {"method": "MS2", "program": "VASP 6.6.1", "values": {"formation energy": -0.552}}, {"method": "OFR2", "program": "VASP 6.6.1", "notes": ["In our tests this functional took one or more elements, which it isn't run on, to energies that seem too low by over 0.1 eV per atom. A compound could do the same."], "values": {"formation energy": -0.618}}, {"method": "revTPSS", "program": "VASP 6.6.1", "notes": ["In our tests this functional took one or more elements, which it isn't run on, to energies that seem too low by over 0.1 eV per atom. A compound could do the same."], "values": {"formation energy": -0.575}}, {"method": "r²SCAN", "program": "our DFT code", "values": {"formation energy": -0.704, "cohesive energy": 2.72}, "vCPU_hours": 0.043, "longest_run": "Our DFT code, r²SCAN single point with band energies (5 atoms, 75 k-points, bands at 25 k-points): 10 s on 4 vCPUs (Intel Xeon)"}, {"method": "r²SCAN", "program": "VASP 6.6.1", "values": {"formation energy": -0.706, "cohesive energy": 2.72}}, {"method": "r²SCAN", "program": "ABINIT 10.8.3", "values": {"formation energy": -0.703}}, {"method": "r²SCAN+D3", "program": "our DFT code", "values": {"formation energy": -0.71}, "vCPU_hours": 0.044, "longest_run": "Our DFT code, r²SCAN+D3 single point with band energies (5 atoms, 75 k-points, bands at 68 k-points): 11 s on 4 vCPUs (Intel Xeon)"}, {"method": "r²SCAN+D4", "program": "our DFT code", "values": {"formation energy": -0.716}, "vCPU_hours": 0.04, "longest_run": "Our DFT code, r²SCAN+D4 single point with band energies (5 atoms, 75 k-points, bands at 68 k-points): 11 s on 4 vCPUs (Intel Xeon)"}, {"method": "r²SCAN+rVV10", "program": "our DFT code", "values": {"formation energy": -0.698, "cohesive energy": 2.89}, "vCPU_hours": 0.047, "longest_run": "Our DFT code, r²SCAN+rVV10 single point with band energies (5 atoms, 75 k-points, bands at 25 k-points): 11 s on 4 vCPUs (Intel Xeon)"}, {"method": "r²SCAN-L", "program": "VASP 6.6.1", "notes": ["In our tests this functional took one or more elements, which it isn't run on, to energies that seem too low by over 0.1 eV per atom. A compound could do the same."], "values": {"formation energy": -0.625}}, {"method": "SCAN", "program": "VASP 6.6.1", "values": {"formation energy": -0.64}}, {"method": "r²SCAN+rVV10, corrected for spin–orbit coupling", "program": "our DFT code", "structure_from": "r²SCAN+rVV10", "spin_orbit_shift_from": {"formation energy": "r²SCAN+rVV10+SOC in our DFT code"}, "values": {"formation energy": -0.67}, "vCPU_hours": 0.09, "longest_run": "Our DFT code, r²SCAN+rVV10+SOC single point with band energies (5 atoms, 75 k-points, with a search for the band edges over many further k-points): 18 s on 16 vCPUs (Intel Xeon)"}, {"method": "r²SCAN, corrected for spin–orbit coupling", "program": "our DFT code", "structure_from": "r²SCAN", "spin_orbit_shift_from": {"formation energy": "r²SCAN+SOC in our DFT code"}, "values": {"formation energy": -0.672}, "vCPU_hours": 0.031, "longest_run": "Our DFT code, r²SCAN+SOC single point with band energies (5 atoms, 48 k-points, bands at 9 k-points): 8 s on 4 vCPUs (Intel Xeon)"}], "hybrid functionals": [{"method": "B3LYP", "program": "our DFT code", "values": {"formation energy": -0.777}, "vCPU_hours": 0.3, "longest_run": "Our DFT code, B3LYP relaxation (5 atoms, 36 k-points, 4 steps): 34 s on 16 vCPUs (AMD EPYC)"}, {"method": "HSE06", "program": "our DFT code", "values": {"formation energy": -0.677}, "vCPU_hours": 0.15, "longest_run": "Our DFT code, HSE06 single point (5 atoms, 144 k-points): 14 s on 16 vCPUs (AMD EPYC)"}, {"method": "HSE06", "program": "VASP 6.6.1", "values": {"formation energy": -0.672}}, {"method": "HSE06+D3", "program": "our DFT code", "values": {"formation energy": -0.694}, "vCPU_hours": 0.24, "longest_run": "Our DFT code, HSE06 single point (5 atoms, 144 k-points): 29 s on 16 vCPUs (Intel Xeon)"}, {"method": "HSEsol", "program": "our DFT code", "values": {"formation energy": -0.694}, "vCPU_hours": 0.32, "longest_run": "Our DFT code, HSEsol relaxation (5 atoms, 36 k-points, 4 steps): 39 s on 16 vCPUs (AMD EPYC)"}, {"method": "PBE0", "program": "our DFT code", "values": {"formation energy": -0.697}, "vCPU_hours": 0.17, "longest_run": "Our DFT code, PBE0 single point (5 atoms, 144 k-points): 16 s on 16 vCPUs (Intel Xeon)"}, {"method": "r²SCAN0", "program": "our DFT code", "values": {"formation energy": -0.802}, "vCPU_hours": 0.23, "longest_run": "Our DFT code, r²SCAN0 relaxation (5 atoms, 36 k-points, 4 steps): 32 s on 16 vCPUs (Intel Xeon)"}, {"method": "r²SCANh", "program": "our DFT code", "values": {"formation energy": -0.744}, "vCPU_hours": 0.24, "longest_run": "Our DFT code, r²SCANh single point (5 atoms, 144 k-points): 31 s on 16 vCPUs (Intel Xeon)"}, {"method": "HSE06, corrected for spin–orbit coupling", "program": "our DFT code", "structure_from": "HSE06", "spin_orbit_shift_from": {"formation energy": "r²SCAN+SOC in our DFT code"}, "values": {"formation energy": -0.645}, "vCPU_hours": 0.36, "longest_run": "Our DFT code, HSE06+SOC single point (5 atoms, 144 k-points): 76 s on 16 vCPUs (AMD EPYC)"}]}}